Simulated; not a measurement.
{"formula": "SrRu(BO3)2", "space_group": "R-3", "property": "effective masses", "method": {"name": "r²SCAN without spin–orbit coupling or phonons, as the bare bands' conductivity masses, averaged over each edge's carriers at 300 K", "program": "The DFT code and BoltzTraP2 26.3.1"}, "notes": ["A carrier's mass is the harmonic mean over directions.", "The distance to the next band is the least at one k-point, among the states within 0.1 eV of the edge.", "The masses are averaged over magnetic domains.", "The moments are held in their order, which a real crystal may have lost at 300 K. Another order, even of nearly the same energy, can halve or double a heavy mass.", "The remaining notes are on the crystal's structure and ground state.", "r²SCAN can choose the wrong magnetic order, or give one to a crystal that really has none."], "caution": "Some of these results are doubtful; see the notes after them.", "values": {"electron_mass_mₑ": 10, "electron_masses_by_direction_mₑ": {"in the ab plane": 7.8, "along c": 31}, "electron_density_of_states_mass_mₑ": 10, "effective_density_of_conduction_states_at_300_K_per_cm3": 8e+20, "distance_to_the_next_conduction_band_of_its_spin_eV": 0.01, "hole_mass_mₑ": 5.7, "hole_masses_by_direction_mₑ": {"in the ab plane": 5.5, "along c": 6.0}, "hole_density_of_states_mass_mₑ": 6.3, "effective_density_of_valence_states_at_300_K_per_cm3": 4e+20, "distance_to_the_next_valence_band_of_its_spin_eV": 0.56}, "structure": {"cell": {"a": 4.891, "c": 16.62}, "sites": [["Sr", "3a", 0, 0, 0], ["Ru", "3b", 0, 0, 0.5], ["B", "6c", 0, 0, 0.2324], ["O", "18f", 0.0315, 0.4133, 0.9033]], "relaxed_in": "r²SCAN", "starting_structure": "a calculated one from the Open Quantum Materials Database"}, "ground_state": {"method": "r²SCAN", "program": "dft", "energy_above_hull_meV_per_atom": 71, "magnetic_order": "antiferromagnetic"}, "notes_on_the_results": {"notes": ["The gap of these bands, 0.50 eV, is well under HSE06's, 2.08, but HSE06 can overstate the gaps of such compounds, so either may be the nearer.", "The real crystal may be a metal, without these band edges.", "The magnetic cell is twice as large as the crystal's primitive cell. That folds the bands, so the next band can be the same one, brought from another wavevector.", "The remaining notes are on the crystal's structure and ground state.", "In its magnetic order, a distortion strains the crystal by up to 2.2% and shifts atoms by up to 0.04 Å, which is averaged out in the structure that is given.", "Without a U, the gap in r²SCAN of a compound with moments on an open d shell can be several times too narrow.", "The ground state leaves out spin–orbit coupling, which is strong on Ru, and can change or remove the moments, and with them the order and any gap."], "on_the_method": {"known_error": "We have no test on magnets or on bands as narrow as its electrons' and holes', whose masses depend strongly on the functional, and whose real carriers often hop as small polarons."}}, "run_times": {"this_property": ["r²SCAN single point with band energies, 4 runs (20 atoms, 168 k-points, spin-polarised): from 36 s (bands at 141 k-points) to 67 s (bands at 320 k-points) on 16 vCPUs (AMD EPYC), summing to 3.6 min.", "BoltzTraP2, band interpolation and Boltzmann transport (20 atoms, 6 bands, 403 irreducible k-points): 6 s on 4 vCPUs (AMD EPYC).", "Together these used 58 vCPU-minutes."]}}